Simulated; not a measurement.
{"formula": "Ag14AuSn", "space_group": "Amm2", "property": "Mössbauer parameters", "of": {"nucleus": "197Au"}, "method": {"name": "r²SCAN", "program": "dft", "known_error": "In our tests on ten salts, and no alloy, its splittings missed the measured ones by 0.4 mm/s on average, and by as much where they were small."}, "notes": ["The parameters are for atoms at rest. They are calculated with harder PAW data than usual. Velocities are for the γ ray of 77.3 keV.", "Spin–orbit coupling is left out, which can move the gradients at and beside Au and Sn. In our tests it moved some heavy elements' by next to nothing, and Bi's in Bi₂Se₃ by over half."], "caution": "Some of these results are doubtful; see the notes after them.", "structure": {"cell": {"a": 9.588, "b": 5.84, "c": 10.095}, "sites": [["Ag", "2a", 0, 0, -0.0004], ["Ag", "2a", 0, 0, 0.5], ["Ag", "4c", 0.2452, 0, 0.1652], ["Ag", "4c", 0.248, 0, 0.6666], ["Ag", "4d", 0, 0.2502, 0.2495], ["Ag", "4e", 0.5, 0.2495, 0.0817], ["Ag", "8f", 0.2454, 0.2486, 0.9173], ["Au", "2b", 0.5, 0, 0.8323], ["Sn", "2b", 0.5, 0, 0.3308]], "relaxed_in": "r²SCAN", "starting_structure": "a calculated one from the Alexandria database"}, "values": {"sites": {"Au": {"isomer_shift_mm_per_s": null, "quadrupole_splitting_mm_per_s": null}}}, "ground_state": {"method": "r²SCAN", "program": "dft", "energy_above_hull_meV_per_atom": 13, "magnetic_order": "none"}, "notes_on_the_results": {"notes": ["At Au the isomer shift comes out as +1.40 mm/s.", "At Au the quadrupole splitting comes out as 0.67 mm/s in size. That isn't given as a value, since a coarser mesh of k-points changes it by 0.17 mm/s.", "The isomer shift is against a source in Pt, from the density at the nucleus by a straight line that is fitted to the measured shifts of 12 sites. It misses those by nearly a fifth of their range, so the shift isn't given as a value."]}, "run_times": {"this_property": ["r²SCAN single point with electric field gradients, 2 runs (16 atoms, 800 eV cutoff): 63 s (336 k-points) and 1.7 min (847 k-points) on 16 vCPUs (AMD EPYC)."]}}